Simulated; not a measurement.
{"formula": "K2TiSi3O9·H2O", "space_group": "P2_12_12_1", "property": "a calculation that gave no result", "of": {"calculation": "Bader's analysis"}, "method": {"name": "Bader's analysis, for the crystal as relaxed in r²SCAN", "program": "dft"}, "notes": ["The remaining notes are on the crystal's structure and ground state.", "In a wide-gap oxide of Ti, V, Nb, Ta, Mo or W, the gap in r²SCAN is typically 0 to 15% below the measured edge of absorption, by our tests."], "structure": {"cell": {"a": 7.14, "b": 9.902, "c": 12.958}, "sites": [["K", "4a", 0.1397, 0.2103, 0.3669], ["K", "4a", 0.2032, 0.066, 0.0784], ["Ti", "4a", 0.2393, 0.5452, 0.2897], ["H", "4a", 0.0314, 0.1527, 0.6195], ["H", "4a", 0.1677, 0.2711, 0.5966], ["Si", "4a", 0.0035, 0.1812, 0.827], ["Si", "4a", 0.0848, 0.859, 0.3329], ["Si", "4a", 0.2298, 0.4632, 0.0468], ["O", "4a", 0.0072, 0.4419, 0.261], ["O", "4a", 0.0157, 0.4036, 0.058], ["O", "4a", 0.0494, 0.3388, 0.8108], ["O", "4a", 0.0727, 0.699, 0.3128], ["O", "4a", 0.1053, 0.6175, 0.7703], ["O", "4a", 0.1256, 0.183, 0.5695], ["O", "4a", 0.1292, 0.6649, 0.5708], ["O", "4a", 0.1963, 0.096, 0.8508], ["O", "4a", 0.2255, 0.4841, 0.4328], ["O", "4a", 0.245, 0.4245, 0.6368]], "relaxed_in": "r²SCAN", "starting_structure": "a measured one from the Crystallography Open Database"}, "ground_state": {"method": "r²SCAN", "program": "dft", "energy_above_hull_meV_per_atom": 0, "magnetic_order": "none"}, "notes_on_the_results": {"notes": ["The DFT code has no result, since this run didn't finish."]}, "run_times": {"this_calculation": ["r²SCAN single point with Bader charges, stopped by an error, 3 runs (72 atoms, 54 k-points): 6.9 to 13 min each on 16 vCPUs (AMD EPYC), summing to 27 min."]}}